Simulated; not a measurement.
{"formula": "BaCaMnSe3", "space_group": "Cmcm", "property": "relaxed structure and formation energy", "method": {"name": "r²SCAN+rVV10", "program": "dft", "known_error": "On compounds with a large volume per atom in our tests, it missed measured formation enthalpies by 0.06 eV per atom and volumes by 1.7% on average. Its competing phases and elements may have used any of our builds. Put on one zero, their energies agreed within 0.13 meV per atom in nine of ten, but about one magnetic run in fifty ended in another state."}, "notes": ["A learned potential took the relaxation's first steps, and DFT finished it. No distortion of lower symmetry was looked for, except any that an order of spins or orbitals brings, so the crystal may be unstable against one.", "The hull is built from a list of measured and predicted phases of these elements, in the same method. Most of those were relaxed by a learned potential and then loosely by DFT, which in a few left the potential's cell as it was.", "In our tests the cohesive energies of 22 transition metals missed by 0.4 eV per atom on average, and a compound carries its elements' errors in proportion.", "A label such as Se1 counts that element's sites, in the structure's order.", "The formation energy is relative to bcc Ba, fcc Ca, antiferromagnetic δ-Mn (lower in r²SCAN+rVV10 than its usual form) and trigonal Se.", "Our list of phases has no other structure of this formula, so none was compared.", "Its gap is called direct or indirect in the zone of the magnetic cell, which is twice as large as the crystal's primitive cell and folds its bands.", "Without a U, the gap in r²SCAN+rVV10 of a compound with moments on an open d shell can be several times too narrow.", "r²SCAN+rVV10 can choose the wrong magnetic order, or give one to a crystal that really has none."], "caution": "Some of these results are doubtful; see the notes after them.", "structure": {"cell": {"a": 4.281, "b": 14.117, "c": 10.916}, "sites": [["Ba", "4c", 0, 0.2519, 0.25], ["Ca", "4a", 0, 0, 0], ["Mn", "4c", 0, 0.5313, 0.25], ["Se", "4c", 0, 0.9307, 0.25], ["Se", "8f", 0, 0.3635, 0.5675]], "relaxed_in": "r²SCAN+rVV10", "before_relaxation": {"source": "a calculated one from the Open Quantum Materials Database", "space_group": "Cmcm", "cell": {"a": 4.323, "b": 14.267, "c": 11.063}, "sites": [["Ba", "4c", 0, 0.2522, 0.25], ["Ca", "4a", 0, 0, 0], ["Mn", "4c", 0, 0.5327, 0.25], ["Se", "4c", 0, 0.9316, 0.25], ["Se", "8f", 0, 0.3643, 0.5694]]}}, "values": {"formation_energy_eV_per_atom": -1.882, "energy_above_hull_meV_per_atom": 24, "cohesive_energy_eV_per_atom": 4.55, "band_gap_eV": 1.88, "gap_is_direct": false, "least_direct_gap_eV": 1.93, "density_g_per_cm3": 4.72, "volume_Å3_per_atom": 27.49, "magnetic_order": "antiferromagnetic", "kind_of_order_is_decided_in_this_method": true, "net_moment_μB_per_formula_unit": 0.0, "dimensions_of_bonding": 3, "is_polar": false, "nearest_neighbours_Å": {"Mn–Se": 2.48, "Ca–Se": 2.9, "Ba–Se": 3.31}, "neighbours": {"Ba": "8 Se (2 at 3.31, 4 at 3.35 and 2 at 3.81 Å) and 2 Mn at 3.78 Å [1 more Se at 4.53 Å]", "Ca": "6 Se (2 at 2.90 and 4 at 2.97 Å) [CaSe₆ octahedron]", "Mn": "4 Se (2 at 2.48 and 2 at 2.57 Å) [MnSe₄ tetrahedron, angles 107 to 113°]", "Se1": "2 Mn at 2.57 Å (113° apart), 2 Ca at 2.90 Å and 2 Ba at 3.31 Å", "Se2": "1 Mn at 2.48 Å, 2 Ca at 2.97 Å and 3 Ba (2 at 3.35 and 1 at 3.81 Å)"}, "shortest_distances_of_other_pairs_Å": {"Ca–Mn": 3.5}, "lowest_mixture_of_other_formulas": [{"formula": "Ba2MnSe3", "space_group": "Pnma", "share_of_atoms": 0.5, "formation_energy_eV_per_atom": -1.942, "structure_is_from": "the Materials Project"}, {"formula": "CaSe", "space_group": "Fm-3m", "share_of_atoms": 0.333, "formation_energy_eV_per_atom": -2.337, "structure_is_from": "the Materials Project"}, {"formula": "MnSe", "space_group": "P6_3/mmc", "share_of_atoms": 0.167, "formation_energy_eV_per_atom": -0.93, "structure_is_from": "the Materials Project"}], "energy_above_that_mixture_meV_per_atom": 24}, "notes_on_the_results": {"notes": ["In a separate calculation of its elastic constants at 0 K, a strain lowered the structure's energy, so it came out mechanically unstable. These values are for it undistorted.", "Through its 8 Se, Ba shares faces with 2 Ba, edges with 4 Ba, 6 Ca and 3 Mn, and corners with 4 Ca and 4 Mn. Through its 6 Se, Ca shares edges with 6 Ba, 2 Ca and 4 Mn, and corners with 4 Ba and 2 Ca (Ca–Se–Ca 141°). Through its 4 Se, Mn shares edges with 3 Ba and 4 Ca, and corners with 4 Ba and 2 Mn (Mn–Se–Mn 113°)."]}, "run_times": {"relaxation_and_ground_state": ["The learned potential PET-OMat, first guess at the structure, which DFT may not use (12 atoms): 7 s on 4 vCPUs (Intel Xeon).", "r²SCAN+rVV10 single point, 4 runs (12 atoms, 48 k-points, spin-polarised): from 19 s (light settings) to 34 s on 4 vCPUs (AMD EPYC), summing to 99 s.", "r²SCAN+rVV10 single point, 9 runs (spin-polarised): from 10 s (24 atoms, 24 k-points, light settings) to 28 s (24 atoms, 60 k-points) on 16 vCPUs (AMD EPYC), summing to 2.2 min.", "r²SCAN+rVV10 relaxation, 2 runs (spin-polarised, 5 steps): 21 s (12 atoms, 48 k-points) and 25 s (24 atoms, 20 k-points) on 16 vCPUs (AMD EPYC).", "r²SCAN+rVV10 single point with band energies, 3 runs (24 atoms, 60 k-points, spin-polarised): from 41 s (bands at 17 k-points) to 84 s (bands at 70 k-points) on 16 vCPUs (AMD EPYC), summing to 3.0 min.", "Together these used 1.7 vCPU-hours."]}}